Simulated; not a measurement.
{"formula": "GaV2Cl6", "space_group": "C2/m", "property": "effective masses", "method": {"name": "r²SCAN+U+rVV10 without spin–orbit coupling or phonons, as the bare bands' conductivity masses, averaged over each edge's carriers at 300 K", "program": "The DFT code and BoltzTraP2 26.3.1"}, "notes": ["A carrier's mass is the harmonic mean over directions.", "The distance to the next band is the least at one k-point, among the states within 0.1 eV of the edge.", "The moments are held in their order, which a real crystal may have lost at 300 K. Another order, even of nearly the same energy, can halve or double a heavy mass.", "Values are capped at 50 mₑ. A heavier mass is only rough, and the interpolation's noise can make it far too light.", "These masses can depend strongly on the U, and with the same U two codes differed by a quarter in one of our tests. Real carriers in such a crystal may hop as small polarons, which are left out.", "The remaining notes are on the crystal's structure and ground state.", "In our tests on five chlorides and bromides, the gap in r²SCAN with a U was up to 1.5 eV too narrow.", "r²SCAN+U+rVV10 can choose the wrong magnetic order, or give one to a crystal that really has none."], "caution": "Some of these results are doubtful; see the notes after them.", "values": {"electron_mass_mₑ": 4.9, "electron_masses_by_direction_mₑ": {"along b": 1.7, "along a": 39, "normal to the ab plane": "over 50"}, "electron_mass_within_layers_mₑ": 3.4, "electron_density_of_states_mass_mₑ": 7.7, "effective_density_of_conduction_states_at_300_K_per_cm3": 5.4e+20, "distance_to_the_next_conduction_band_of_its_spin_eV": 1.93, "hole_mass_mₑ": 4.2, "hole_masses_by_direction_mₑ": {"along b": 1.5, "along a": 46, "normal to the ab plane": "over 50"}, "hole_mass_within_layers_mₑ": 2.9, "hole_density_of_states_mass_mₑ": 8.0, "effective_density_of_valence_states_at_300_K_per_cm3": 5.7e+20, "distance_to_the_next_valence_band_of_its_spin_eV": 0.39}, "structure": {"cell": {"a": 11.658, "b": 3.655, "c": 10.279, "beta": 112.73}, "sites": [["Ga", "2a", 0, 0, 0], ["V", "4i", 0.3291, 0, 0.6622], ["Cl", "4i", 0.0155, 0, 0.2618], ["Cl", "4i", 0.3295, 0, 0.4195], ["Cl", "4i", 0.3266, 0, 0.8979]], "relaxed_in": "r²SCAN+U+rVV10 (U = 1 eV on V)", "starting_structure": "a calculated one from the Alexandria database"}, "ground_state": {"method": "r²SCAN+U+rVV10", "program": "dft", "energy_above_hull_meV_per_atom": 99, "magnetic_order": "antiferromagnetic"}, "notes_on_the_results": {"notes": ["Electrons: 1.69 mₑ along b, 39.1 along a and over 6800 normal to the ab plane, with a harmonic mean of 4.87. Within the layers the mass runs from 1.69 mₑ along b to 920 at 11° from the normal to the ab plane, with a harmonic mean of 3.38, or 3.28 with the heavier counted as 50. Their density-of-states mass, with all bands and valleys, is 7.73 mₑ. At the edge's own wavevector, the next band of its spin lies 2.16 eV higher. Among the states within 0.1 eV of the edge, that vertical distance falls to about 1.93 eV.", "Holes: 1.46 mₑ along b, 45.7 along a and 740 normal to the ab plane, with a harmonic mean of 4.25. Within the layers the mass runs from 1.46 mₑ along b to 480 at 11° from the normal to the ab plane, with a harmonic mean of 2.92, or 2.84 with the heavier counted as 50. Their density-of-states mass, with all bands and valleys, is 8.05 mₑ. At the edge's own wavevector, the next band of its spin lies 0.58 eV lower. Among the states within 0.1 eV of the edge, that vertical distance falls to about 0.39 eV.", "The gap of these bands, 0.72 eV, is well under HSE06's, 1.26, but HSE06 can overstate the gaps of such compounds, so either may be the nearer.", "The magnetic cell is twice as large as the crystal's primitive cell. That folds the bands, so the next band can be the same one, brought from another wavevector."], "on_the_method": {"known_error": "We have no test on magnets or on bands as narrow as its electrons' and holes', whose masses depend strongly on the functional and the U, and whose real carriers often hop as small polarons."}}, "run_times": {"this_property": ["r²SCAN+U+rVV10 single point with band energies, 6 runs (18 atoms, 100 k-points, spin-polarised): from 15 s (bands at 43 k-points) to 69 s (bands at 320 k-points) on 16 vCPUs, summing to 4.7 min.", "BoltzTraP2, band interpolation and Boltzmann transport (18 atoms, 6 bands, 359 irreducible k-points): 4 s on 4 vCPUs (AMD EPYC).", "Together these used 75 vCPU-minutes."]}}